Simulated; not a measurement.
{"material": "amorphous SiO₂/largely crystalline HfO₂ with an oxide layer of 50% Ca and 50% Nb, at 3.6×10¹⁴ cations/cm²", "family": "thinner and thicker dipole layers between amorphous silica and largely crystalline hafnia", "design": {"dopant": "Ca", "codopant": "Nb", "share": 50, "cations": 4}, "added_cations_1e14_per_cm2": {"Ca": 1.81, "Nb": 1.81}, "method": "Learned potentials made this structure. NEP89 quenched the two films, and PET-MAD relaxed them, and then, with every mass set to 25 u, melted the middle of the stack at 5000 K, held it at 3200 K for 4.5 ps, cooled it to 1400 K in 9 ps and then to 100 K, and relaxed it. r²SCAN at 500 eV (PAW, Γ point, dipole correction) then relaxed it for up to 12 steps, towards 0.12 eV/Å. Atoms tagged 0 stayed where the potentials put them, and those tagged 2 moved as one body. The undoped stacks' and crystalline oxides' values were calculated beforehand in the DFT code, with the same PAW files. A threshold shift is the vacuum step of a blank, which is the same stack with a layer of HfO₂, less this stack's. The blank's layer has as many cations as this one. What HSE06 adds to the blank is taken from a blank with eight. No cell was tested for whether bonds still join the silica to the hafnia.", "check_against_measurements": "At this dose the method failed its check. With La, Al and Y, mean shifts from the blank were 0.165 V off, where predicting no shift gives 0.166, though the three came out in the measured order. From the stack with no layer, which wasn't the check's zero, they were 0.05 V off. The measured values were interpolated or scaled from other doses, and the other elements and quantities are unchecked at this one. No measured shift was compared for Ca. No measured shift was compared for Nb.", "limits": "There is no silicon channel, gate metal or fixed charge, and the layer was put at the interface by hand. The potentials have no explicit long-range electrostatics. PET-MAD's energies favour large dipoles more than r²SCAN's do, so it probably exaggerates differences between layers. The slab's free faces can set its gap. The melt's height is fixed by an assumed volume for each oxide, which the added thickness mostly repeats.", "note": "This is one small glass. Its step scatters from glass to glass by 0.6 to 1.2 V, depending on the layer, so only the mean of many is a prediction. A state's shares are as the DFT code divides it among the atoms, and another division would give other shares.", "zero_of_the_shifts": "The blank only adds HfO₂ to HfO₂, which should shift nothing, yet its vacuum step lies 0.21 ± 0.05 V from that of the stack with no layer, for an unknown cause. So the zero of these shifts is unsure by about that much, and those from the blank were mostly more negative than the measured ones.", "threshold_shift_of_all_cells_V": {"mean": -0.224, "standard_error": 0.067, "cells": 128, "mean_from_the_stack_with_no_layer": -0.011}, "r2SCAN": {"vacuum_step_hafnia_less_silica_eV": -1.224, "slab_gap_eV": 3.777, "highest_filled_state_shares": {"Si": 0.0, "O": 0.96, "Hf": 0.04, "Ca": 0.0, "Nb": 0.0}, "lowest_empty_state_shares": {"Si": 0.01, "O": 0.32, "Hf": 0.04, "Ca": 0.0, "Nb": 0.62}, "threshold_shift_V": -0.123, "largest_force_left_eV_per_angstrom": 0.087, "dopants": {"Ca": {"effective_coordination_number": 4.66, "oxygen_bond_angstrom": 2.335, "share_of_its_oxygens_on_Si": 0.0, "share_of_its_oxygens_on_Hf": 1.0}, "Nb": {"effective_coordination_number": 4.36, "oxygen_bond_angstrom": 1.904, "share_of_its_oxygens_on_Si": 0.22, "share_of_its_oxygens_on_Hf": 0.78}}, "Si_O_Si_bridges": 46, "oxygens_on_one_Si": 4, "O_O_bonds": 0}, "structure_from_the_learned_potentials": {"cell_angstrom": [10.5, 10.5, 28.0], "elements": "Si O Si O O Si Si O Si O O O O Si O Si O O O O Si O Si O O Si Si Si O O O O Si O O Si O O O Si O O O Si O Si O O O O O O O Si Si O O O O O O O Si Si Si O Si O O Si O O Hf Hf Hf Hf Hf O O O Hf Hf O Hf Hf O O O O O O Hf O O O O O O Hf Hf O Hf O O O O O O Hf O O O Hf O Hf O Hf Hf O O O O O Hf O Hf O O O O O Hf Hf O Hf Hf O O O O O O O O O Ca O Ca O Nb O O O Nb O", "tags": "11110010100100000000010111100001010100101010001010110011000111111111001122212222211122112112121211111212111212122212112122121212122112212111212211111111111", "positions_angstrom": [[6.942, 4.744, 9.153], [4.719, 2.616, 11.833], [1.044, 0.698, 11.844], [1.179, 9.938, 12.835], [0.617, 8.298, 5.796], [5.634, 7.336, 8.476], [4.97, 4.167, 11.416], [6.863, 6.361, 8.926], [8.734, 8.75, 13.345], [8.092, 10.269, 7.872], [0.619, 5.64, 5.932], [5.204, 8.16, 9.803], [3.835, 1.949, 5.306], [0.667, 4.243, 6.762], [4.625, 6.351, 7.65], [8.202, 0.136, 6.278], [4.425, 3.103, 7.547], [7.179, 9.641, 5.466], [0.771, 4.534, 8.36], [8.822, 2.155, 8.506], [4.677, 1.736, 8.386], [5.479, 4.313, 9.844], [8.435, 2.931, 7.14], [2.894, 9.234, 9.38], [1.046, 4.485, 14.682], [2.803, 6.372, 11.465], [3.777, 1.437, 11.242], [1.352, 7.004, 6.392], [7.817, 1.752, 6.155], [5.42, 7.312, 5.304], [9.778, 3.491, 6.44], [0.619, 8.463, 10.277], [3.579, 0.453, 5.949], [7.82, 2.434, 12.293], [2.006, 3.444, 6.329], [3.99, 8.94, 10.536], [9.753, 10.49, 5.797], [1.272, 7.04, 8.025], [3.504, 7.826, 11.609], [5.799, 8.831, 5.87], [4.308, 10.368, 11.304], [2.869, 7.014, 5.843], [7.529, 7.737, 13.704], [7.788, 0.97, 8.921], [6.238, 1.427, 8.71], [0.658, 9.84, 6.294], [8.0, 4.318, 10.353], [2.009, 0.063, 5.739], [10.305, 6.136, 10.194], [0.725, 9.852, 7.903], [8.085, 0.559, 10.448], [8.27, 10.265, 12.903], [3.978, 0.544, 7.527], [3.627, 3.347, 6.151], [0.164, 7.302, 11.291], [1.064, 0.428, 10.238], [5.976, 8.555, 7.464], [4.214, 4.76, 5.552], [7.401, 4.099, 7.662], [1.357, 6.617, 12.197], [9.506, 7.918, 12.192], [3.728, 1.822, 9.681], [7.767, 4.032, 11.952], [1.036, 5.902, 9.149], [8.578, 1.043, 11.917], [3.773, 5.151, 11.925], [1.315, 9.597, 9.379], [8.541, 4.933, 13.065], [4.566, 9.791, 5.388], [4.319, 6.324, 6.048], [10.13, 1.458, 12.052], [2.44, 5.922, 9.949], [6.874, 4.42, 21.164], [9.461, 2.667, 22.262], [4.211, 9.669, 22.255], [2.052, 6.147, 15.531], [9.463, 9.666, 22.26], [8.314, 0.92, 22.688], [5.464, 6.168, 20.679], [2.743, 6.169, 20.875], [1.627, 4.42, 21.166], [4.563, 6.585, 18.595], [5.834, 10.252, 16.366], [8.032, 5.373, 17.689], [9.46, 6.166, 22.262], [5.505, 4.422, 22.639], [9.2, 7.005, 18.38], [1.548, 4.445, 19.13], [0.254, 7.922, 22.628], [1.476, 8.005, 19.075], [4.409, 4.344, 18.183], [1.627, 7.92, 21.159], [1.813, 2.74, 16.923], [8.313, 4.42, 22.69], [9.44, 1.756, 17.784], [0.254, 4.415, 22.636], [5.858, 6.183, 17.222], [7.397, 4.433, 15.884], [1.196, 9.698, 14.848], [0.465, 2.771, 18.424], [1.376, 0.833, 19.025], [6.876, 7.915, 21.16], [4.092, 8.633, 18.312], [2.74, 2.672, 20.879], [4.16, 0.968, 18.242], [2.112, 7.936, 14.736], [3.436, 4.621, 15.372], [0.216, 2.662, 20.68], [5.354, 2.681, 18.663], [7.995, 6.166, 20.868], [6.438, 7.85, 19.091], [5.461, 2.678, 20.679], [6.877, 0.92, 21.161], [2.74, 9.67, 20.867], [5.957, 9.634, 18.352], [5.503, 0.921, 22.627], [4.301, 0.936, 16.213], [2.255, 9.682, 18.163], [8.314, 7.912, 22.688], [9.792, 4.485, 17.988], [7.99, 2.671, 20.874], [3.064, 7.923, 22.686], [6.758, 0.961, 18.994], [4.211, 2.671, 22.265], [0.465, 9.446, 17.021], [1.625, 0.919, 21.161], [2.738, 10.18, 16.224], [3.064, 0.918, 22.686], [9.676, 8.957, 14.696], [0.213, 9.671, 20.675], [5.504, 7.92, 22.632], [9.357, 8.181, 16.719], [5.209, 4.558, 16.173], [3.063, 4.423, 22.696], [4.212, 6.17, 22.264], [0.697, 6.157, 18.468], [5.463, 9.665, 20.672], [2.365, 1.646, 12.023], [5.677, 2.544, 16.621], [6.945, 4.182, 18.951], [0.22, 6.165, 20.682], [2.779, 6.359, 17.468], [0.254, 0.915, 22.634], [7.987, 9.667, 20.878], [3.597, 2.031, 14.712], [9.495, 10.395, 18.935], [0.873, 1.334, 14.753], [7.728, 1.235, 16.534], [5.663, 5.826, 14.548], [7.444, 5.902, 14.391], [0.379, 6.629, 16.515], [6.267, 4.574, 12.29], [8.046, 9.505, 17.467], [1.894, 2.86, 15.083], [8.226, 6.711, 15.956]]}, "structure_after_r2SCAN": {"cell_angstrom": [10.5, 10.5, 28.0], "elements": "Si O Si O O Si Si O Si O O O O Si O Si O O O O Si O Si O O Si Si Si O O O O Si O O Si O O O Si O O O Si O Si O O O O O O O Si Si O O O O O O O Si Si Si O Si O O Si O O Hf Hf Hf Hf Hf O O O Hf Hf O Hf Hf O O O O O O Hf O O O O O O Hf Hf O Hf O O O O O O Hf O O O Hf O Hf O Hf Hf O O O O O Hf O Hf O O O O O Hf Hf O Hf Hf O O O O O O O O O Ca O Ca O Nb O O O Nb O", "tags": "11110010100100000000010111100001010100101010001010110011000111111111001122212222211122112112121211111212111212122212112122121212122112212111212211111111111", "positions_angstrom": [[6.966, 4.748, 9.152], [4.815, 2.567, 11.824], [1.094, 0.743, 11.797], [1.184, 10.003, 12.808], [0.617, 8.298, 5.796], [5.634, 7.336, 8.476], [5.025, 4.127, 11.408], [6.863, 6.361, 8.926], [8.762, 8.813, 13.303], [8.092, 10.269, 7.872], [0.619, 5.64, 5.932], [5.249, 8.16, 9.809], [3.835, 1.949, 5.306], [0.667, 4.243, 6.762], [4.625, 6.351, 7.65], [8.202, 0.136, 6.278], [4.425, 3.103, 7.547], [7.179, 9.641, 5.466], [0.771, 4.534, 8.36], [8.822, 2.155, 8.506], [4.677, 1.736, 8.386], [5.524, 4.273, 9.838], [8.435, 2.931, 7.14], [2.932, 9.173, 9.351], [0.984, 4.648, 14.632], [2.847, 6.33, 11.447], [3.82, 1.427, 11.238], [1.352, 7.004, 6.392], [7.817, 1.752, 6.155], [5.42, 7.312, 5.304], [9.778, 3.491, 6.44], [0.657, 8.475, 10.282], [3.579, 0.453, 5.949], [7.895, 2.492, 12.286], [2.006, 3.444, 6.329], [4.016, 8.913, 10.531], [9.753, 10.49, 5.797], [1.272, 7.04, 8.025], [3.555, 7.779, 11.591], [5.799, 8.831, 5.87], [4.306, 10.346, 11.295], [2.869, 7.014, 5.843], [7.528, 7.822, 13.618], [7.788, 0.97, 8.921], [6.238, 1.427, 8.71], [0.658, 9.84, 6.294], [8.044, 4.368, 10.343], [2.009, 0.063, 5.739], [10.34, 6.15, 10.208], [0.725, 9.852, 7.903], [8.083, 0.578, 10.443], [8.325, 10.327, 12.858], [3.978, 0.544, 7.527], [3.627, 3.347, 6.151], [0.218, 7.314, 11.301], [1.174, 0.434, 10.204], [5.976, 8.555, 7.464], [4.214, 4.76, 5.552], [7.401, 4.099, 7.662], [1.411, 6.602, 12.191], [9.584, 7.95, 12.213], [3.746, 1.826, 9.685], [7.827, 4.089, 11.947], [1.051, 5.898, 9.149], [8.628, 1.099, 11.878], [3.8, 5.088, 11.889], [1.361, 9.583, 9.362], [8.573, 5.018, 13.054], [4.566, 9.791, 5.388], [4.319, 6.324, 6.048], [10.18, 1.515, 11.934], [2.465, 5.901, 9.932], [6.799, 4.601, 21.1], [9.387, 2.848, 22.199], [4.136, 9.85, 22.192], [1.982, 6.319, 15.482], [9.389, 9.847, 22.196], [8.24, 1.101, 22.624], [5.39, 6.349, 20.616], [2.668, 6.35, 20.811], [1.553, 4.601, 21.103], [4.492, 6.75, 18.532], [5.778, 10.425, 16.302], [7.969, 5.574, 17.656], [9.386, 6.346, 22.198], [5.43, 4.604, 22.575], [9.147, 7.203, 18.337], [1.482, 4.62, 19.068], [0.18, 8.103, 22.565], [1.418, 8.186, 19.018], [4.351, 4.511, 18.117], [1.553, 8.101, 21.095], [1.736, 2.905, 16.842], [8.238, 4.601, 22.627], [9.392, 1.94, 17.708], [0.179, 4.596, 22.573], [5.757, 6.353, 17.132], [7.365, 4.589, 15.86], [1.16, 9.854, 14.834], [0.41, 2.955, 18.355], [1.317, 1.023, 18.96], [6.802, 8.096, 21.097], [4.037, 8.802, 18.244], [2.666, 2.853, 20.815], [4.1, 1.133, 18.178], [2.081, 8.103, 14.714], [3.374, 4.8, 15.315], [0.141, 2.843, 20.617], [5.287, 2.85, 18.602], [7.92, 6.347, 20.805], [6.384, 8.008, 19.013], [5.387, 2.859, 20.615], [6.803, 1.101, 21.097], [2.666, 9.851, 20.803], [5.908, 9.801, 18.286], [5.429, 1.102, 22.564], [4.249, 1.104, 16.154], [2.204, 9.858, 18.114], [8.24, 8.094, 22.624], [9.721, 4.674, 17.941], [7.915, 2.852, 20.81], [2.989, 8.104, 22.622], [6.696, 1.14, 18.932], [4.136, 2.852, 22.201], [0.407, 9.623, 16.978], [1.55, 1.1, 21.097], [2.697, 10.342, 16.18], [2.989, 1.099, 22.622], [9.664, 9.058, 14.662], [0.138, 9.852, 20.611], [5.43, 8.101, 22.568], [9.288, 8.352, 16.668], [5.149, 4.711, 16.105], [2.989, 4.604, 22.632], [4.138, 6.351, 22.201], [0.636, 6.338, 18.41], [5.389, 9.846, 20.608], [2.414, 1.683, 12.006], [5.631, 2.711, 16.571], [6.868, 4.381, 18.898], [0.145, 6.346, 20.618], [2.7, 6.522, 17.424], [0.18, 1.096, 22.571], [7.912, 9.848, 20.815], [3.586, 2.235, 14.664], [9.447, 10.583, 18.861], [0.872, 1.482, 14.66], [7.674, 1.43, 16.481], [5.646, 5.923, 14.454], [7.426, 6.003, 14.348], [0.306, 6.799, 16.456], [6.306, 4.575, 12.282], [7.992, 9.701, 17.404], [1.858, 3.037, 14.999], [8.137, 6.892, 15.918]]}, "run_times": ["melt and quench of 2 cells with the learned potential PET-MAD, 64 runs (155 atoms): 2,238 to 5,243 s each on 4 vCPUs (AMD EPYC, Intel Xeon).", "r²SCAN relaxation, 128 runs (155 atoms): 98 to 640 s each on 16 vCPUs (AMD EPYC, Intel Xeon).", "HSE06 single point, 4 runs (155 atoms): 400 to 647 s each on 16 vCPUs (AMD EPYC)."]}